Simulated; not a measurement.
{"formula": "MgHgS2", "space_group": "P3m1", "property": "lattice thermal conductivity", "of": {"temperature_K": 300}, "method": {"name": "the phonons' Boltzmann equation with three-phonon, four-phonon and isotope scattering, and wave-like tunnelling between branches, on forces from r²SCAN", "program": "The DFT code, phono3py 4.13 and FourPhonon 1.3, with our own scripts for the force constants", "known_error": "In our test of r²SCAN near 300 K on 44 crystals that are bonded in three dimensions, it lay typically 13% above single crystals' measured values and 50% above polycrystals', and one in ten was off by a factor of 2."}, "notes": ["Mg and Hg are ordered here on sites with like surroundings, over which a real sample may mix them at random. The conductivity is the ordered model's. Scattering by disorder is left out, so the disordered alloy's may be several times lower, above all where it mixes unlike masses.", "The conductivity is a mean over directions, for the perfect lattice as it is at 0 K, whether or not that survives to this temperature.", "The force constants were fitted to the forces in 150 randomly displaced supercells, with Born charges found by perturbation theory with r²SCAN.", "The strongest bonds set the cubic forces' share, which says little of a loosely held atom.", "The carriers' medians are weighted by the heat that each mode carries, and that of the free path needn't be the product of the other two. These medians follow whichever modes still carry the heat, so more scattering can raise them.", "The carriers' speed along a direction is only its part that way, and the figures that name no direction are of the mean.", "Branches are counted from the lowest at each wavevector.", "The phonons' mesh has 3,971 wavevectors, and a listed mode's share of the heat is that of all its equivalent wavevectors together. The modes nearest Γ also stand for the longer waves that the mesh misses, so their shares, and those of the lowest frequencies, depend on the mesh. The four-phonon rates are sampled at random, so the lifetime and share of a mode that is scattered mostly that way can be far off.", "Tunnelling between branches is in the conductivity, and is left out of the shares of the heat and of the medians.", "The grains' walls are taken to scatter every phonon. The values by axis within one grain have the bulk crystal's tunnelling.", "An element's sites are numbered in the order in which the structure lists them.", "Wavevectors q are in the reciprocal axes of the conventional cell.", "The values leave out spin–orbit coupling."], "caution": "The crystal's structure or ground state is in some doubt; see the notes after the results.", "structure": {"cell": {"a": 4.108, "c": 6.66}, "sites": [["Mg", "1a", 0, 0, 0], ["Hg", "1b", "1/3", "2/3", 0.4892], ["S", "1a", 0, 0, 0.6309], ["S", "1b", "1/3", "2/3", 0.105]], "relaxed_in": "r²SCAN", "starting_structure": "a calculated one from the Open Quantum Materials Database"}, "values": {"conductivity_W_per_m_K": 3.5, "conductivity_by_axis_W_per_m_K": {"a": 4.3, "b": 4.3, "c": 1.8}, "isotopically_pure_conductivity_W_per_m_K": 3.5, "conductivity_in_100_nm_grains_W_per_m_K": 2.6, "conductivity_by_axis_within_one_100_nm_grain_W_per_m_K": {"a": 3.5, "b": 3.5, "c": 0.94}, "frequency_below_which_heat_is_carried_in_100_nm_grains_cm-1": {"50%": 109, "90%": 160}, "percent_of_heat_by_the_lowest_three_branches_in_100_nm_grains": 22, "lattice_thermal_diffusivity_mm2_per_s": 2.2, "isochoric_heat_capacity_MJ_per_m3_K": 1.55, "heat_carriers": {"median_free_path_nm": 14, "median_speed_km_per_s": 2.8, "median_lifetime_ps": 4.6, "percent_of_heat_capacity_that_carries_half_the_heat": 3.4}, "heat_carriers_along_the_best_direction": {"median_speed_km_per_s": 2.3, "median_lifetime_ps": 4.3, "percent_of_heat_capacity_that_carries_half_the_heat": 2.3}, "heat_carriers_along_the_worst_direction": {"median_speed_km_per_s": 1.9, "median_lifetime_ps": 58, "percent_of_heat_capacity_that_carries_half_the_heat": 0.09}, "frequency_below_which_heat_is_carried_cm-1": {"50%": 98, "90%": 149}, "percent_of_heat_by_frequency_cm-1": {"0 to 25": 24, "25 to 50": 8, "50 to 75": 7, "75 to 100": 12, "100 to 125": 24, "125 to 150": 15, "150 to 175": 3, "175 to 200": 1, "200 to 225": 2, "over 225": 4}, "percent_of_heat_by_branch": {"1": 7, "2": 14, "3": 14, "4": 35, "5": 22, "6": 3, "7 to 12": 4}, "modes_that_carry_the_most_heat": [{"branch": 2, "at": "q = (1/19, 0, 0)", "equivalent_wavevectors": 6, "frequency_cm-1": 9, "speed_km_per_s": 1.8, "lifetime_ps": 300, "percent_of_heat": 3.4}, {"branch": 2, "at": "q = (1/19, 0, 1/11)", "equivalent_wavevectors": 6, "frequency_cm-1": 13, "speed_km_per_s": 2.4, "lifetime_ps": 150, "percent_of_heat": 2.6}, {"branch": 3, "at": "q = (1/19, 0, 0)", "equivalent_wavevectors": 6, "frequency_cm-1": 19, "speed_km_per_s": 3.3, "lifetime_ps": 65, "percent_of_heat": 2.6}, {"branch": 3, "at": "q = (0, 0, 1/11)", "equivalent_wavevectors": 2, "frequency_cm-1": 20, "speed_km_per_s": 4.3, "lifetime_ps": 100, "percent_of_heat": 2.2}, {"branch": 2, "at": "q = (0, 1/19, 1/11)", "equivalent_wavevectors": 6, "frequency_cm-1": 12, "speed_km_per_s": 2.0, "lifetime_ps": 120, "percent_of_heat": 1.6}, {"branch": 1, "at": "q = (1/19, 0, 0)", "equivalent_wavevectors": 6, "frequency_cm-1": 8, "speed_km_per_s": 1.5, "lifetime_ps": 140, "percent_of_heat": 1.1}, {"branch": 3, "at": "q = (0, 1/19, 1/11)", "equivalent_wavevectors": 6, "frequency_cm-1": 25, "speed_km_per_s": 3.3, "lifetime_ps": 27, "percent_of_heat": 0.9}, {"branch": 1, "at": "q = (0, 1/19, 1/11)", "equivalent_wavevectors": 6, "frequency_cm-1": 10, "speed_km_per_s": 1.4, "lifetime_ps": 150, "percent_of_heat": 0.9}], "heat_capacity_weighted_anharmonic_linewidth_percent_of_frequency": 3.7, "cubic_forces_at_classical_thermal_displacements_percent_of_harmonic": 27, "four_phonon_percent_of_heat_carrying_phonons_scattering": 29, "tunnelling_percent_of_conductivity": 3}, "ground_state": {"method": "r²SCAN", "program": "dft", "energy_above_hull_meV_per_atom": 40, "magnetic_order": "none"}, "notes_on_the_results": {"notes": ["The conductivity would be 51% higher without four-phonon scattering, and 2% lower in the relaxation-time approximation.", "Our own correction for the longest sound waves, which phono3py's mesh samples poorly, gives 7% of the conductivity.", "Tunnelling isn't calculated again for the mean values without four-phonon scattering, with one isotope of each element and in grains, but is held at 0.09 W/(m K).", "By the fitted force constants, the lowest optical mode at Γ is 46 cm⁻¹, moving the atoms mostly perpendicular to c, with 44% of its kinetic energy on S (44% on S2), 34% on Mg and 22% on Hg; and the lowest mode of the waves that double the cell, at M, is 21 cm⁻¹, moving the atoms mostly perpendicular to c, with 93% of its kinetic energy on Hg. Under 40 cm⁻¹ the fit can be off by tens of cm⁻¹, and can hide a weak instability.", "A separate calculation of its harmonic spectrum, by frozen waves, found no imaginary mode at its own wavevectors.", "The remaining notes are on the crystal's structure and ground state.", "Another structure of this formula, one from Alexandria in space group Pna2_1, lies 5 meV per atom below the crystal.", "Without spin–orbit coupling, a narrow gap in r²SCAN of a compound of Sb, Te, Hg or Tl can be too wide as well as too narrow."]}, "run_times": {"this_property": ["Drawing of randomly displaced supercells: 1 s on 4 vCPUs (Intel Xeon).", "r²SCAN single point, 24 runs: from 8 s (32 atoms, 12 k-points) to 24 s (32 atoms, 36 k-points) on 16 vCPUs (AMD EPYC), summing to 4.7 min.", "r²SCAN single point, 130 runs: from 10 s (16 atoms, 16 k-points) to 25 s (24 atoms, 18 k-points) on 4 vCPUs (AMD EPYC), summing to 38 min.", "r²SCAN DFPT permittivity and Born charges with their ground state (4 atoms, 288 k-points, 1,125-point k-mesh for the density and further k-points of its own for the field's response): 47 s on 4 vCPUs (AMD EPYC).", "phono3py and FourPhonon, phonon Boltzmann transport with three-phonon scattering and randomly sampled four-phonon processes, after a fit of force constants to given forces (4 atoms, 3,971 three-phonon q-points): 5.3 min on 16 vCPUs (AMD EPYC).", "Together these used 5.3 vCPU-hours."]}}